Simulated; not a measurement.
{"formula": "Lu2O2ICl", "space_group": "C2/m", "property": "Bader charges", "method": {"name": "r²SCAN+rVV10, with Bader's analysis of the density", "program": "our DFT code", "known_error": "In our tests on over 100 crystals, our DFT code's and VASP's mean charges of an element differed by 0.01 e in the median, and by about 0.3 e at most, in perchlorates, where our DFT code's match a calculation with all the electrons."}, "notes": ["A Bader charge is not an oxidation state: in a salt it's usually smaller, and in an alloy it also counts how the atoms share the space.", "Our own script averages the atoms' charges, and gives any maximum of the density on a bond between two like atoms of a non-metal or metalloid to those atoms.", "The values leave out spin–orbit coupling.", "The remaining notes are on the crystal's structure and ground state.", "The gap in r²SCAN+rVV10 is typically 20 to 30% too narrow, by our tests.", "With spin–orbit coupling a gap in r²SCAN+rVV10 is usually too narrow, so it needn't be nearer the real one than the gap without."], "values": {"mean_charges_e": {"Lu": 2.14, "O": -1.42, "I": -0.69, "Cl": -0.76}, "mean_basin_volumes_Å3": {"Lu": 12.9, "O": 13.0, "I": 46.1, "Cl": 34.7}}, "structure": {"cell": {"a": 18.444, "b": 3.944, "c": 7.365, "beta": 94.53}, "sites": [["Lu", "4i", 0.1904, 0, 0.1113], ["Lu", "4i", 0.1936, 0, 0.6158], ["O", "4i", 0.2555, 0, 0.3717], ["O", "4i", 0.258, 0, 0.8814], ["I", "4i", 0.4112, 0, 0.6554], ["Cl", "4i", 0.0888, 0, 0.8389]], "relaxed_in": "r²SCAN+rVV10", "starting_structure": "a calculated one from the Open Quantum Materials Database"}, "ground_state": {"method": "r²SCAN+rVV10", "program": "our DFT code", "energy_above_hull_meV_per_atom": 27, "magnetic_order": "none"}, "run_times": {"this_property": ["Our DFT code, r²SCAN+rVV10 single point with Bader charges (12 atoms, 144 k-points): 21 s on 16 vCPUs (Intel Xeon)."]}}